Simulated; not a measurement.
{"formula": "RbKTe2", "space_group": "P-62m", "property": "Bader charges", "method": {"name": "r²SCAN+rVV10, with Bader's analysis of the density", "program": "our DFT code", "known_error": "In our tests on over 100 crystals, our DFT code's and VASP's mean charges of an element differed by 0.01 e in the median, and by about 0.3 e at most, in perchlorates, where our DFT code's match a calculation with all the electrons."}, "notes": ["A Bader charge is not an oxidation state: in a salt it's usually smaller, and in an alloy it also counts how the atoms share the space.", "Our own script averages the atoms' charges, and gives any maximum of the density on a bond between two like atoms of a non-metal or metalloid to those atoms.", "The values leave out spin–orbit coupling.", "The remaining notes are on the crystal's structure and ground state.", "Without spin–orbit coupling, a narrow gap in r²SCAN+rVV10 of a compound of Sb, Te, Hg or Tl can be too wide as well as too narrow.", "With spin–orbit coupling a gap in r²SCAN+rVV10 is usually too narrow, so it needn't be nearer the real one than the gap without."], "caution": "The crystal's structure or ground state is in some doubt; see the notes after the results.", "structure": {"cell": {"a": 9.736, "c": 6.492}, "sites": [["Rb", "3f", 0.3194, 0, 0], ["K", "3g", 0.655, 0, 0.5], ["Te", "2e", 0, 0, 0.2859], ["Te", "4h", "1/3", "2/3", 0.2178]], "relaxed_in": "r²SCAN+rVV10", "starting_structure": "a calculated one from the Open Quantum Materials Database"}, "values": {"mean_charges_e": {"Rb": 0.77, "K": 0.81, "Te": -0.79}, "mean_basin_volumes_Å3": {"Rb": 30.6, "K": 25.3, "Te": 56.3}}, "ground_state": {"method": "r²SCAN+rVV10", "program": "our DFT code", "energy_above_hull_meV_per_atom": 37, "magnetic_order": "none"}, "notes_on_the_results": {"notes": ["The basins leave out 5% of the cell, where the density is under 0.001 electrons per bohr³.", "The remaining notes are on the crystal's structure and ground state.", "Another structure of this formula, one from OQMD in space group P-62m too but with its atoms arranged differently, lies 9 meV per atom below the crystal."]}, "run_times": {"this_property": ["Our DFT code, r²SCAN+rVV10 single point with Bader charges (12 atoms, 96 k-points): 73 s on 4 vCPUs (Intel Xeon)."]}}